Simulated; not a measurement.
{"material": "amorphous In₅₄Ga₄₆ oxide", "family": "amorphous oxide semiconductors", "design": {"base": "In", "second": "Ga", "second_percent": 46, "third": null, "third_percent": 0, "fourth": null, "fourth_percent": 0}, "nominal_atomic_percent": {"Ga": 18.4, "In": 21.6, "O": 60.0}, "method": "One cell of this glass, which learned potentials quenched from the melt and DFT then relaxed. One cell's values scatter about the glass's. Springs kept the hot anions from pairing. So fast a quench leaves more disorder than a real glass has, and the composition may really crystallise or unmix. VASP then calculated the cells in r²SCAN+rVV10 at one k-point, without spin. A cell counts as relaxed if no force is over 0.15 eV/Å. A learned potential proposes how the ions follow a strain or a field, and directions in which it slides are pinned. That can leave one cell's modulus a fifth too high. The moduli are Voigt's averages, an upper bound. Neighbours are counted within 1.32 times the cation's usual distance to its three nearest anions, and their means are over the cations. The mean bond length averages each kind of bond's median. The formation energy is from the elements' crystals and molecules, whose runs had their own cutoff and k-meshes, with no correction. The electrons' responses are plain r²SCAN's. ε∞ is from our DFT code, by perturbation theory on a 3×3×3 mesh, with the cells as VASP had relaxed them. The ions' part of κ is VASP's, with Born charges from a finite field at one k-point. The spectrum is VASP's, of independent electrons on a 3×3×3 mesh, with the empty bands raised by HSE06's shift. Tauc's line is fitted where α is 30,000 to 200,000 per cm, and no gap is given where it ends well below the cells' lowest transitions. The index is at 633 nm, from our DFT code's ε∞, with that spectrum's dispersion.", "check_against_measurements": {"summary": "Against measurements on dense films and bulk glasses of oxides and oxynitrides, this method's mean error, and its root-mean-square error in a change, were: density 1% low and 5% (45 cases); Young's modulus 18% low and 21% (29 cases); index 1% high and 3% (34 cases); dielectric constant κ 3% low and 37% (76 cases); Tauc gap 13% low and 23% (31 cases, and 1 with no value). Over amorphous materials of all sorts, they were 1% high and 2% for 50 bond lengths, and 1% high and 13% for 53 coordination numbers. No formation energy or thermal conductivity was compared. Those cases had ε∞ from VASP's finite field at one k-point, so the index and κ with our DFT code's ε∞ haven't been compared with measurements.", "properties": {"density": {"bar": "met", "least_change_taken_as_resolved": "12%"}, "Young's modulus": {"bar": "missed, with an error in a change of 21% (23% among films), against a bar of 11% and 64% for predicting no change", "least_change_taken_as_resolved": "26%"}, "refractive index": {"bar": "missed, with an error in a change of 4.1% among films, against a bar of 3.5% and 19% for predicting no change", "least_change_taken_as_resolved": "7%"}, "dielectric constant κ": {"bar": "missed, with an error in a change of 37% (45% among films), against a bar of 15% and 90% for predicting no change", "least_change_taken_as_resolved": "57%"}, "mean bond length": {"bar": "missed, with an error in a change of 2.7% among films, against a bar of 2% and 22% for predicting no change", "least_change_taken_as_resolved": "4%"}, "mean coordination number": {"bar": "missed, with an error in a change of 13% (15% among films), against a bar of 10% and 69% for predicting no change", "least_change_taken_as_resolved": "17%"}}}, "atoms_in_the_cell": {"Ga": 19, "In": 21, "O": 60}, "density_g_per_cm3": 6.067, "youngs_modulus_gpa": 108.775, "mean_coordination": 5.05, "mean_bond_length_angstrom": 2.027, "formation_energy_ev_per_atom": -1.891, "static_dielectric_constant": 13.712, "refractive_index": 2.054, "bulk_modulus_gpa": 103.11, "shear_modulus_gpa": 41.073, "electronic_dielectric_constant": 4.029, "hse06_gap_between_levels_at_gamma_ev": 2.682, "failures": [], "structure_from_the_learned_potential": {"cubic_cell_side_angstrom": 10.894, "positions_angstrom": {"Ga": [[1.128, 6.715, 1.702], [4.034, 1.617, 8.685], [3.145, 0.589, 0.75], [5.02, 3.998, 4.383], [7.95, 10.05, 1.539], [7.083, 9.582, 9.844], [9.051, 2.314, 8.283], [9.802, 9.783, 8.03], [4.189, 9.283, 9.101], [5.188, 4.359, 7.513], [1.098, 3.042, 9.076], [5.771, 6.863, 10.657], [10.261, 5.441, 8.259], [1.686, 8.993, 10.314], [6.934, 3.709, 2.365], [1.175, 3.358, 1.18], [5.589, 6.633, 3.219], [5.257, 9.039, 5.425], [10.824, 6.713, 5.613]], "In": [[8.275, 8.891, 4.786], [2.372, 3.824, 6.55], [5.898, 0.708, 3.366], [2.626, 5.964, 9.441], [3.164, 6.722, 5.777], [9.002, 6.324, 2.961], [7.06, 0.236, 6.856], [0.305, 3.967, 4.047], [3.888, 8.81, 2.008], [7.387, 7.049, 7.758], [9.417, 1.421, 3.065], [0.893, 9.257, 4.013], [9.502, 7.634, 10.535], [4.281, 3.913, 0.624], [8.23, 4.532, 10.577], [2.799, 1.338, 3.772], [2.339, 9.657, 6.86], [8.207, 3.951, 5.85], [10.845, 1.119, 5.953], [6.509, 1.708, 10.23], [10.489, 0.514, 10.607]], "O": [[8.999, 4.241, 7.805], [7.33, 6.267, 9.86], [1.105, 4.811, 8.331], [2.341, 4.123, 10.715], [8.383, 8.661, 8.729], [9.654, 2.581, 4.909], [9.543, 0.029, 1.451], [1.568, 2.505, 5.069], [10.833, 2.3, 7.742], [2.568, 8.353, 8.758], [2.489, 2.109, 1.787], [7.314, 7.172, 3.684], [5.652, 10.848, 5.346], [4.055, 8.439, 6.635], [9.22, 0.405, 8.975], [10.251, 7.243, 1.6], [8.313, 4.792, 1.753], [0.481, 10.393, 7.226], [9.702, 5.346, 4.714], [1.377, 5.351, 5.449], [1.433, 7.947, 5.715], [1.967, 8.144, 2.606], [6.888, 4.039, 4.277], [1.508, 10.723, 0.191], [10.072, 7.95, 4.33], [5.403, 2.865, 8.6], [8.899, 10.276, 6.336], [10.761, 9.132, 9.752], [3.693, 10.786, 8.145], [6.69, 10.809, 0.414], [7.426, 1.905, 2.582], [0.298, 2.497, 10.59], [8.401, 2.6, 9.988], [5.269, 4.738, 2.432], [3.586, 5.483, 7.542], [4.616, 2.332, 3.625], [2.425, 10.497, 4.865], [9.984, 5.683, 10.06], [7.773, 2.13, 6.946], [4.224, 1.633, 10.565], [5.708, 8.291, 9.378], [1.77, 7.196, 0.042], [10.712, 2.856, 2.358], [2.551, 2.486, 8.129], [7.858, 8.574, 0.458], [6.836, 8.47, 6.257], [6.332, 0.046, 8.766], [10.647, 0.078, 4.119], [1.278, 4.996, 2.313], [4.552, 5.591, 10.182], [3.655, 9.565, 0.013], [6.313, 3.43, 0.509], [6.636, 5.316, 6.944], [4.402, 3.459, 6.066], [9.833, 6.883, 7.19], [4.482, 5.799, 4.535], [5.282, 7.351, 1.456], [4.771, 8.31, 3.838], [4.045, 10.883, 2.364], [7.493, 10.146, 3.302]]}}, "structure_relaxed_by_dft": {"cubic_cell_side_angstrom": 10.872, "positions_angstrom": {"Ga": [[1.122, 6.715, 1.695], [4.068, 1.604, 8.628], [3.146, 0.594, 0.721], [5.002, 3.985, 4.366], [7.934, 9.98, 1.552], [7.042, 9.536, 9.839], [9.063, 2.312, 8.288], [9.787, 9.736, 8.017], [4.186, 9.225, 9.001], [5.185, 4.346, 7.494], [1.151, 3.097, 9.115], [5.769, 6.807, 10.641], [10.246, 5.454, 8.254], [1.695, 8.996, 10.283], [6.91, 3.707, 2.347], [1.14, 3.366, 1.186], [5.576, 6.623, 3.216], [5.244, 9.046, 5.41], [10.817, 6.702, 5.609]], "In": [[8.264, 8.851, 4.8], [2.356, 3.816, 6.539], [5.881, 0.697, 3.342], [2.626, 5.999, 9.396], [3.175, 6.721, 5.782], [8.997, 6.306, 2.963], [7.057, 0.241, 6.861], [0.279, 3.947, 4.061], [3.885, 8.793, 1.971], [7.335, 7.04, 7.759], [9.371, 1.384, 3.072], [0.897, 9.243, 3.991], [9.489, 7.62, 10.519], [4.242, 3.858, 0.608], [8.245, 4.497, 10.55], [2.77, 1.349, 3.746], [2.325, 9.654, 6.817], [8.176, 3.95, 5.858], [10.801, 1.126, 5.964], [6.509, 1.688, 10.226], [10.443, 0.537, 10.583]], "O": [[8.97, 4.246, 7.831], [7.322, 6.21, 9.824], [1.12, 4.841, 8.28], [2.29, 4.122, 10.656], [8.357, 8.634, 8.728], [9.606, 2.567, 4.913], [9.525, 10.872, 1.447], [1.555, 2.493, 5.068], [10.85, 2.322, 7.75], [2.537, 8.304, 8.711], [2.517, 2.156, 1.756], [7.307, 7.167, 3.68], [5.651, 10.853, 5.336], [4.068, 8.444, 6.66], [9.176, 0.392, 8.942], [10.225, 7.268, 1.608], [8.301, 4.796, 1.744], [0.483, 10.385, 7.221], [9.664, 5.331, 4.736], [1.384, 5.347, 5.421], [1.448, 7.946, 5.701], [1.974, 8.135, 2.597], [6.876, 4.033, 4.265], [1.492, 10.725, 0.2], [10.063, 7.927, 4.314], [5.447, 2.849, 8.568], [8.89, 10.247, 6.321], [10.74, 9.118, 9.724], [3.651, 10.763, 8.106], [6.667, 10.766, 0.436], [7.4, 1.9, 2.561], [0.257, 2.515, 10.578], [8.418, 2.548, 10.014], [5.227, 4.718, 2.416], [3.607, 5.492, 7.526], [4.601, 2.312, 3.621], [2.447, 10.474, 4.833], [9.997, 5.668, 10.07], [7.774, 2.13, 6.951], [4.227, 1.649, 10.525], [5.698, 8.219, 9.327], [1.765, 7.194, 0.04], [10.691, 2.81, 2.383], [2.584, 2.518, 8.138], [7.81, 8.495, 0.477], [6.812, 8.457, 6.261], [6.273, 0.023, 8.754], [10.65, 0.086, 4.115], [1.233, 4.992, 2.314], [4.515, 5.557, 10.183], [3.652, 9.539, 10.835], [6.301, 3.433, 0.488], [6.628, 5.311, 6.905], [4.382, 3.438, 6.052], [9.831, 6.913, 7.191], [4.474, 5.794, 4.535], [5.28, 7.335, 1.451], [4.755, 8.312, 3.822], [4.03, 10.861, 2.337], [7.513, 10.143, 3.326]]}}, "run_times": ["r²SCAN response to a field in our DFT code, 4 runs (100 atoms): 26 to 30 s each on one H100."]}